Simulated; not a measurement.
{"formula": "CrGe2", "space_group": "Pnma", "property": "magnetic ground state among collinear orders", "method": {"name": "r²SCAN", "program": "dft", "known_error": "On metals of V to Ni other than oxides and halides in our tests, it told rightly whether a magnet has a net moment or is an antiferromagnet in 82 of 96, made strong magnets' net moments 14% too large on average, and gave moments to 13 of 22 that have no magnetic order. Its competing phases and elements may have used one too. Put on one zero, their energies agreed within 0.13 meV per atom in nine of ten, but about one magnetic run in fifty ended in another state."}, "notes": ["The moments are spins alone, and a site's is that within a sphere whose radius is about 0.4 of its atom's shortest bond.", "A label such as Ge1 counts that element's sites, in the structure's order.", "r²SCAN puts the magnetic metals Cr, Fe and Co too low in energy beside many of their compounds, so one that has been made can seem unstable, most of all where that element is among its competing phases.", "Plain r²SCAN's moments in the antiferromagnetic metals that we tested were about right where the measured ones are large, but 1 to 2 μB too high where those are about 2 μB or less. Plain r²SCAN also gives moments, small or large, to many metals that have no magnetic order.", "r²SCAN's large moments on Cr made several metals' volumes over 5% too large in our tests."], "caution": "Some of these results are doubtful; see the notes after them.", "values": {"magnetic_order": "antiferromagnetic", "kind_of_order_is_decided_in_this_method": true, "net_moment_μB_per_formula_unit": 0.0, "site_moments_μB": {"Cr": [2.59, -2.59], "Ge1": [0.07, -0.07], "Ge2": [0.05, -0.05]}, "list_of_orders": [{"order": "the ground state's order (spins opposed in all of the Cr–Cr pairs at 3.39 Å, none at 3.54 Å, none at 4.56 Å and all at 4.59 Å)", "energy_meV_per_magnetic_atom": -276}, {"order": "spins opposed in all of the Cr–Cr pairs at 3.39 Å, none at 3.54 Å, all at 4.56 Å and none at 4.59 Å", "energy_meV_per_magnetic_atom": -232}, {"order": "spins opposed in none of the Cr–Cr pairs at 3.39 Å, all at 3.54 Å, half at 4.56 Å and half at 4.59 Å", "energy_meV_per_magnetic_atom": -182}, {"order": "spins opposed in none of the Cr–Cr pairs at 3.39 Å, none at 3.54 Å, all at 4.56 Å and all at 4.59 Å", "energy_meV_per_magnetic_atom": -165}, {"order": "parallel spins", "energy_meV_per_magnetic_atom": 0}]}, "structure": {"cell": {"a": 6.263, "b": 3.538, "c": 8.399}, "sites": [["Cr", "4c", 0.2477, 0.25, 0.172], ["Ge", "4c", 0.3629, 0.25, 0.4591], ["Ge", "4c", 0.4359, 0.25, 0.8647]], "relaxed_in": "r²SCAN", "starting_structure": "a guess, made by putting other elements into another crystal's structure, and relaxing or resizing it with learned potentials"}, "ground_state": {"method": "r²SCAN", "program": "dft", "energy_above_hull_meV_per_atom": 133}, "notes_on_the_results": {"notes": ["By their coarse meshes of k-points, the list's energies can be several meV off.", "Learned potentials relaxed some other structures of this formula and put them higher, and DFT didn't calculate them, so one may still be lower.", "Spins are opposed in all of the Cr–Cr pairs at 3.39 Å and in none at 3.54 Å. The spins form alternating (100) layers, 3.1 Å apart.", "This is the lowest state found from 24 collinear starts. The list's distances and energies, per Cr, are from rougher runs with fewer k-points, on one structure close to the final one. With the two compared states relaxed and with the full k-points, this state lies 74 meV per Cr below the state without moments. The list leaves out further states, from −110 up."]}}